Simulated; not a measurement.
{"title": "A matched pair for the selective deposition of Mo: Mo(PhEt)₂, with BuSH as the inhibitor, on TiN(100) and on SiO₂", "precursor": "Mo(PhEt)₂ [bis(ethylbenzene)molybdenum]", "inhibitor": "BuSH [butanethiol]", "co-reactant": "H₂ [hydrogen]", "series": ["Selective deposition: each precursor, after BuSH [butanethiol], on two surfaces. The first is bare TiN(100), and the second is amorphous SiO₂ with 4.1 OH per nm²", "Selective deposition: Mo(PhEt)₂ [bis(ethylbenzene)molybdenum], after each inhibitor, on two surfaces. The first is bare TiN(100), and the second is amorphous SiO₂ with 4.1 OH per nm²"], "method": "Plane-wave PAW DFT, on periodic slabs. Learned potentials quenched any glass and proposed the poses and paths, and r²SCAN+rVV10 refined the lowest, so it gives the structures, bond lengths and charges. The other functionals' energies are single points on those structures, with hybrids only where the slab has a gap. A lower pose or path may exist, and only a few sorts of first reaction were searched. On a layer those were up to three sorts at what is left of the surface, and one attack on the inhibitor.", "known_errors": "Such calculations failed our test of whether they predict a measured selectivity. A kinetic rule, which we fixed beforehand, turned their energies into a call of growth on one surface, on the other, or with no selectivity. It was right for 22 of 50 published cases (44%), where always saying “no selectivity” is right for 25. Of the 25 selective cases it got 6 and had 3 backwards, and it called 9 of the other 25 selective. Where all the functionals agreed it was right for 19 of 38. On 24 further cases it got 11, as does that same guess. This tests the slabs, the energies and that rule together, and says nothing of any one energy's accuracy. The simpler comparisons of rates that are given here weren't tested themselves, and neither they nor the methods' agreement should be read as a forecast of whether or where a film grows. Each surface is one small, ideal patch, which is taken to stay as it is. A rate is that of the most reactive site that was found, however scarce, so a face with few such sites can seem as reactive as one with many. Steps, grain boundaries, dirt, later reactions, the precursor's decomposition in the gas and the growth of nuclei are left out, so a ratio of first steps' rates isn't a film's selectivity. This method's transition states missed our check against measurements: r²SCAN+rVV10 put 18 of 19, mostly of small molecules on silicon and metals, lower against the gas than experiments do, and was off by 0.38 eV on average (76% of their mean size, or 3.7 decades in a rate at 250 °C), and rev-vdW-DF2 by 0.30 eV (59%). A second check judged r²SCAN+rVV10's mean errors by pass marks that we fixed beforehand. Its measurements are mostly of small molecules, and its desorptions mostly of weakly bound ones, near 200 K. The 55 free-energy barriers to desorption from metals were 22% off, mostly too high, which passes, but is no better than guessing one value for all (rev-vdW-DF2 was 30% off, mostly too low, and misses). Without Au and Ag r²SCAN+rVV10's error is 32%, which would miss. The 31 on bare oxides and graphite were 18% off, which passes (rev-vdW-DF2 was 29% off, and misses). The 20 prefactors of desorption were 1.5 decades off, mostly too high, which only just passes, but is no better than guessing one value for all. The 16 free-energy barriers to a first reaction on metals were 26% off, mostly too low, which misses (rev-vdW-DF2 was 26% off, mostly too low, and misses). The 14 free-energy barriers to a layer's decomposition on metals were 51% off, mostly too high, which misses, and is no better than guessing one value for all (rev-vdW-DF2 was 50% off, and misses). The worst was four times too high, in a perfect layer that left its fragments no free site, and 3 more layers gave no value. The 10 chances that a precursor reacts at a collision were 4.2 decades off, too high in 8, which misses, and is no better than guessing one value for all (rev-vdW-DF2 was 4.0 decades off, too high in 8, and misses). About half of those references are our estimates from the dose that saturates a face, whereas the calculation is for its best site. The 12 chances that H₂ or CH₄ reacts at a collision with a metal were 1.6 decades off, too high in 12, which passes (rev-vdW-DF2 was 1.0 decades off, too high in 10, and passes). The 43 full layers' densities were 27% off, which misses. On metals the outcome was right for 42 of 43 molecules that react on heating, and 18 of 27 that leave whole, which misses. Another 5 of its slowest cases hadn't ended. No rate was checked for a precursor of Mo, Ru or Hf, on a native oxide, or for any precursor on a layer. The SiO₂ slab isn't in its lowest form. The values here count from the slab as it was prepared, unless they say otherwise.", "definitions": "Energies are electronic ones, in eV, with no zero-point term. A binding energy, a top and a reaction energy count from the surface and the molecule apart, and are negative where they lie lower. A reaction's top is its highest saddle, or what stands in for one, and its products may lie higher still. Its barrier is that top above the whole molecule's bound state, as it's given. No barrier was searched between that state and the gas or a path's start, so the desorption barrier is taken as the binding's size. A reaction's values are those of the site where its path was followed, and its product may lie lower at another. A table of the fastest reaction's rates takes each method's own fastest at each temperature. But on a layer each reaction's way in from the gas was followed too, and gives the top where it's the harder step. A layer's loss counts from the intact layer, with any co-reactant apart. It's that of one of the better-held molecules, so a weaker one may go sooner, and the last ones later. A method that has no value for it is given r²SCAN+rVV10's in the fates. Those and the uptakes are a freshly dosed layer's, before any co-reactant. A star marks what is bound to the surface, and ·H a molecule or ligand that has taken up a hydrogen.", "rates": {"about": "Rates are by transition-state theory, from each named method's energies on r²SCAN+rVV10's structures, with a value for each temperature. The spread is the range of the methods' logarithms. rev-vdW-DF2 and optB88-vdW are close kin, so their agreement shows little. Gases are ideal, with their translation, rigid rotation, symmetry number and spin. Calculated vibrations are r²SCAN+rVV10's harmonic ones, of the whole molecule and of the surface's light atoms that it engages. A small imaginary one counts as real, and any under 50 cm⁻¹ is raised to that. Estimated vibrations come from a rule of ours, which turns a gas's rigid motions into soft vibrations and is fitted to calculated ones, so their prefactors are only typical ones. On 919 calculated states, most of them outside that fit, it misses the free energy's thermal part by 12% on average (about 13-fold in a rate at 280 °C), and by far more with bulky ligands, so it's shifted to match a like calculated state where there is one. For a bulky precursor that is bonded or reacting on an insulator's layer, that shift instead comes from fits of ours to how tightly its structure is held, made on about 4,000 calculated states. With each face left out in turn, they miss those states' thermal part by 5% on average (about threefold in a rate at 250 °C). They're less sure in the most crowded states, and at a top that is no saddle. On a conductor's layer the same fits are used, and are less sure, since they were made on insulators. They're corrected there by half of their mean miss on the clean face, for that precursor or else for others. Every site is taken to cover 0.2 nm², to match the calculated one, to ignore its neighbours and to trap each molecule that strikes it while it's empty. Desorption follows from that by detailed balance. “At once” marks a constant over kT/h, about 10¹³ s⁻¹, where this theory fails and no spread is given. A reaction's rate is how fast an unreacted site is converted for good, if that were its only reaction. A product can fall back until its by-product leaves, or until a further step uses it up, which is assumed to take a second. Only the time that a site spends unreacted is counted, so a rate can exceed that step's. A layer's group that leaves as a molecule counts as lost only once it's in the gas. An H atom that splits off an arriving molecule on a metal is assumed not to return. The rate includes the wait for a molecule, so it can't exceed the collisions, and methods that all reach that limit may still differ on the barrier. Tunnelling, other conformers and a weakly bound molecule's free gliding are left out, so the spread isn't the whole error. These are single steps on an ideal face, and not rates of growth.", "celsius": [150, 250, 350], "pressures_Pa": {"precursor": 10, "inhibitor": 100, "co-reactant": 100}}, "surfaces": {"TiN(100)": {"is": "bare TiN(100)", "work_function_eV": {"r²SCAN+rVV10": 2.79}}, "SiO₂": {"is": "amorphous SiO₂ with 4.1 OH per nm²", "note": "This is one patch of 1.5 nm² of one glass, whose sites differ from each other and from other patches'. It has strained small rings, and hollows about 5 Å deep.", "slab's_band_edges_from_the_vacuum_eV": {"r²SCAN+rVV10": {"highest_filled": -8.15, "lowest_empty": -1.93}, "HSE06-D3(BJ)": {"highest_filled": -9.09, "lowest_empty": -1.75}}}}, "precursor_on_the_clean_surfaces": {"SiO₂": {"cell": "1.45 nm², 101 atoms before the gas, 1×1 k-points and 540 eV", "whole_molecule": {"held_by": "no bond or hydrogen bond, going by distances", "shortest_distances_Å": {"its Mo to the face's H": 2.83}, "bader_charge_of_the_bound_molecule_e": 0.12, "binding_energy_eV": {"r²SCAN+rVV10": -1.25, "rev-vdW-DF2": -1.07, "optB88-vdW": -1.46, "HSE06-D3(BJ)": -1.32, "ωB97M-V": -1.36, "spread": "0.39 eV (31%)"}, "vibrations": "calculated", "desorption": {"log10_prefactor_per_second_at_250_C": 18.4, "log10_rate_constant_per_second": {"r²SCAN+rVV10": [7.8, 9.5], "rev-vdW-DF2": [7.4, 9.5, 10.9], "optB88-vdW": [2.8, 5.8, 7.8], "HSE06-D3(BJ)": [4.4, 7.1, 8.9], "ωB97M-V": [4.0, 6.8, 8.6]}}}, "fastest_reaction_by_r²SCAN+rVV10_at_250_C": {"equation": "O–H* + Mo(PhEt)₂ → O–Mo(PhEt)(PhEt·H)*", "doubts": ["Its top is the highest structure on the lowest way through all that DFT's search calculated, and may be no true saddle.", "Some of these results are doubtful; see the notes after them."], "sort": "addition of the face's O–H to its PhEt ligand and its Mo", "lengths_at_its_top_Å": {"O–H, parting": 2.18, "H–C, forming": 1.13, "Mo–O, forming": 3.33}, "bader_charge_of_the_gas's_atoms_at_its_end_e": 0.81, "vibrations": "calculated", "log10_prefactor_per_second_at_250_C": 12.7, "notes_on_the_results": {"doubts": ["An approximate top stands in for its transition state, so its rate is rough. By r²SCAN+rVV10 at 250 °C its product mostly falls back, so its rate rests on the assumed further step, and would be higher if that is quicker.", "Its reaction energy is that of a lower form of the product, to which no way was calculated."]}}, "other_reactions": [{"equation": "Mo(PhEt)₂ → Mo(PhEt)* + PhEt", "doubts": ["Some of these results are doubtful; see the notes after them."], "r²SCAN+rVV10": {"reaction_energy_with_the_by_product_in_the_gas_eV": 1.58}, "notes_on_the_results": {"doubts": ["Its top is a constrained structure, and no saddle."]}}]}}, "inhibitor_on_the_clean_surfaces": {"TiN(100)": {"cell": "1.16 nm², 104 atoms before the gas, 3×3 k-points and 510 eV", "whole_molecule": {"held_by": "1 bond between its S and the face's Ti", "shortest_distances_Å": {"its S to the face's Ti": 2.68}, "bader_charge_of_the_bound_molecule_e": -0.04, "binding_energy_eV": {"r²SCAN+rVV10": -1.06, "rev-vdW-DF2": -0.93, "optB88-vdW": -1.07, "spread": "0.14 eV (13%)"}, "vibrations": "calculated", "desorption": {"log10_prefactor_per_second_at_250_C": 17.6, "log10_rate_constant_per_second": {"r²SCAN+rVV10": [6.0, 8.3, 9.8], "rev-vdW-DF2": [7.6, 9.6, 10.8], "optB88-vdW": [5.9, 8.2, 9.7], "spread": [1.7, 1.4, 1.1]}}}, "fastest_reaction_by_r²SCAN+rVV10_at_250_C": {"equation": "BuSH → SBu* + H*, by S–H scission, with the H going to the face's N", "doubts": ["Some of these results are doubtful; see the notes after them."], "sort": "scission of its S–H bond at the face's N", "lengths_at_its_top_Å": {"S–H, parting": 1.55, "H–N, forming": 1.45}, "bader_charge_of_the_gas's_atoms_at_its_end_e": -0.27, "vibrations": "calculated and estimated", "log10_prefactor_per_second_at_250_C": 13.4, "notes_on_the_results": {"doubts": ["By r²SCAN+rVV10 at 250 °C its H could return within a second, so its rate holds only if that H is carried off."]}}, "other_reactions": [{"equation": "BuSH → SBu* + H*, by S–H scission, on the face's metal atoms"}, {"equation": "BuSH → SH* + C₄H₉*"}]}, "SiO₂": {"cell": "1.45 nm², 101 atoms before the gas, 1×1 k-points and 540 eV", "whole_molecule": {"held_by": "2 hydrogen bonds between its S and the face's H", "shortest_distances_Å": {"its S to the face's H": 2.17}, "bader_charge_of_the_bound_molecule_e": 0.09, "binding_energy_eV": {"r²SCAN+rVV10": -0.94, "rev-vdW-DF2": -0.9, "optB88-vdW": -1.14, "HSE06-D3(BJ)": -1.03, "ωB97M-V": -0.94, "spread": "0.24 eV (26%)"}, "vibrations": "calculated", "desorption": {"log10_prefactor_per_second_at_250_C": 17.4, "log10_rate_constant_per_second": {"r²SCAN+rVV10": [7.6, 9.5, 10.8], "rev-vdW-DF2": [8.1, 9.9, 11.1], "optB88-vdW": [5.2, 7.5, 9.1], "HSE06-D3(BJ)": [6.5, 8.6, 10.0], "ωB97M-V": [7.6, 9.5, 10.8], "spread": [2.9, 2.4, 2.0]}}}, "fastest_reaction_by_r²SCAN+rVV10_at_250_C": {"equation": "OH* + BuSH → SBu* + H₂O", "sort": "condensation of its S–H with the face's O–H group", "lengths_at_its_top_Å": {"S–H, parting": 1.68, "Si–O, parting": 1.74, "H–O, forming": 1.16, "Si–S, forming": 2.47}, "desorption_barrier_of_the_by_product_eV": {"r²SCAN+rVV10": 0.2, "rev-vdW-DF2": 0.06, "optB88-vdW": 0.13, "HSE06-D3(BJ)": 0.06, "ωB97M-V": 0.17, "spread": "0.14 eV (70%)"}, "vibrations": "calculated", "log10_prefactor_per_second_at_250_C": 11.9}, "other_reactions": [{"equation": "BuSH → SBu* + H*, by S–H scission, opening one of the face's Si–O bonds", "notes_on_the_results": {"doubts": ["At 250 °C its product mostly falls back.", "A path with a saddle 0.12 eV lower was passed over, for its poorer product or its other stages."]}}]}}, "inhibitor_layers": {"TiN(100)": {"form": "a layer of C₄H₉S from BuSH, held by S–Ti bonds (BuSH → C₄H₉S* + ½ H₂)", "doubts": ["Some of these results are doubtful; see the notes after them."], "molecules_in_the_cell": 10, "molecules_per_nm2": 5.6, "height_Å": 7.6, "bonds_to_the_face": {"S–Ti": {"for_each_molecule": 1.8, "mean_Å": 2.59}}, "share_of_the_face_hidden_from_above": 1.0, "widest_opening_from_above_Å": 0.1, "widest_opening_with_one_missing_Å": 0.3, "energy_of_adding_the_first_eV": {"r²SCAN+rVV10": -1.57, "rev-vdW-DF2": -1.33, "optB88-vdW": -1.49, "spread": "0.24 eV (15%)"}, "loss_by_heat": {"equation": "C₄H₉S* → C₄H₉* + S*", "doubts": ["Like thiolates on this face pass their alkyl to a neighbour's S, over far lower tops. No such path was calculated here, so the layer may go sooner than this.", "Some of these results are doubtful; see the notes after them."], "reaction_energy_eV": {"r²SCAN+rVV10": 2.25, "rev-vdW-DF2": 2.47, "optB88-vdW": 2.38, "spread": "0.22 eV (10%)"}, "vibrations": "calculated and estimated", "notes_on_the_results": {"doubts": ["By r²SCAN+rVV10 at 250 °C its product mostly falls back, so its rate of crossing is an upper limit on its decomposing by this path.", "A stretch of its way has no located saddle, and a higher one may lie there.", "In C₄H₉S* → C₄H₉* + S* nothing was followed to the gas. Its products lie where the path ended, which may be far above their lowest places. So the molecule may decompose nearly as fast as it crosses that top.", "The layer is crowded, in that its weakest molecule gains up to 0.6 eV less than a lone one in r²SCAN+rVV10. Any one molecule's loss can relieve that, so a fast loss may only thin the layer."]}}, "loss_by_H₂": {"equation": "C₄H₉S* + H₂ → BuSH + H* (one of its paths)", "doubts": ["Some of these results are doubtful; see the notes after them."], "vibrations": "calculated", "notes_on_the_results": {"doubts": ["A stretch of its way has no located saddle, and a higher one may lie there.", "This is of H₂'s binding. No bound state of the whole molecule was found.", "The layer is crowded, in that its weakest molecule gains up to 0.6 eV less than a lone one in r²SCAN+rVV10. Any one molecule's loss can relieve that, so a fast loss may only thin the layer."]}}, "notes_on_the_results": {"doubts": ["The program warned of the cell with 8 molecules (density in vacuum).", "The program warned of the cell with 10 molecules (density in vacuum).", "The program warned of the cell with 11 molecules (density in vacuum)."]}}, "SiO₂": {"form": "a layer of C₄H₉S from BuSH, held by S–Si bonds, in place of some of the face's OH (BuSH + OH* → C₄H₉S* + H₂O)", "molecules_in_the_cell": 5, "molecules_per_nm2": 3.4, "height_Å": 3.5, "bonds_to_the_face": {"S–Si": {"for_each_molecule": 1.0, "mean_Å": 2.11}}, "share_of_the_face_hidden_from_above": 0.94, "widest_opening_from_above_Å": 1.6, "widest_opening_with_one_missing_Å": 2.4, "face's_protons_left_in_the_cell": {"O–H": 1}, "energy_of_adding_the_first_eV": {"r²SCAN+rVV10": 0.24, "rev-vdW-DF2": 0.19, "optB88-vdW": 0.06, "HSE06-D3(BJ)": 0.06, "ωB97M-V": 0.2, "spread": "0.18 eV (75%)"}, "notes_on_the_results": {"doubts": ["By r²SCAN+rVV10 this form wouldn't be taken up in 100 s at 100 Pa and then stay for a second, between 100 and 300 °C, so the layer may not form.", "At 200 °C, with the inhibitor at 100 Pa and what it gives off at 0.1 Pa, this layer's free energy is about 1.7 eV a cell above that of the clean face, by r²SCAN+rVV10 and a lone molecule's thermal terms. So it would fill only with more of the inhibitor, or less of that gas."]}}}, "precursor_on_a_full_layer": {"TiN(100)": {"cell": "1.78 nm², with 300 atoms in the slab and its layer, 2×2 k-points and a cutoff of 510 eV", "not_searched": ["The clean face's reaction Mo(PhEt)₂ → C₁₆H₁₉Mo* + H*, by C–H scission, with the H going to the face's N wasn't searched here."], "whole_molecule": {"held_by": "no bond or hydrogen bond, going by distances", "shortest_distances_Å": {"its H to an inhibitor's C": 2.68}, "height_of_its_Mo_above_the_undisturbed_layer's_highest_heavy_atom_Å": 4.5, "bader_charge_of_the_bound_molecule_e": 0.17, "binding_energy_eV": {"r²SCAN+rVV10": -0.59, "rev-vdW-DF2": -0.55, "optB88-vdW": -0.81, "spread": "0.26 eV (44%)"}, "vibrations": "estimated", "desorption": {"log10_rate_constant_per_second": {"r²SCAN+rVV10": [12.7, "at once", "at once"], "rev-vdW-DF2": ["at once", "at once", "at once"], "optB88-vdW": [10.1, 11.7, 12.8]}}}, "notes_on_the_results": {"doubts": ["The search met a form of the layer that lies 0.61 eV below the one that it was given, and its energies count from that."]}}, "SiO₂": "It wasn't calculated, since this layer isn't shown to stay at any of these temperatures, by any of the methods."}, "precursor_on_a_layer_with_one_molecule_missing": {"TiN(100)": {"cell": "1.78 nm², with 286 atoms in the slab and its layer, 2×2 k-points and a cutoff of 510 eV", "not_searched": ["The clean face's reaction Mo(PhEt)₂ → C₁₆H₁₉Mo* + H*, by C–H scission, with the H going to the face's N wasn't searched here."], "whole_molecule": {"held_by": "no bond or hydrogen bond, going by distances", "shortest_distances_Å": {"its H to an inhibitor's C": 2.6}, "height_of_its_Mo_above_the_undisturbed_layer's_highest_heavy_atom_Å": 3.0, "bader_charge_of_the_bound_molecule_e": 0.19, "binding_energy_eV": {"r²SCAN+rVV10": -0.72, "rev-vdW-DF2": -0.65, "optB88-vdW": -0.96, "spread": "0.31 eV (43%)"}, "vibrations": "estimated", "desorption": {"log10_prefactor_per_second_at_250_C": 18.4, "log10_rate_constant_per_second": {"r²SCAN+rVV10": [11.2, 12.6, "at once"], "rev-vdW-DF2": [12.1, "at once", "at once"], "optB88-vdW": [8.4, 10.3, 11.6], "spread": [3.7, null, null]}}}, "notes_on_the_results": {"doubts": ["The search met a form of the layer that lies 0.19 eV below the one that it was given, and its energies count from that."]}}, "SiO₂": "It wasn't calculated, since this layer isn't shown to stay at any of these temperatures, by any of the methods."}, "run_times": {"about": "Measured hours of all the calculations that this pair draws on, most of which other records share. A card is a GPU.", "programs": ["dft", "dft", "PET-MAD-S 1.6.0", "dft-python", "simple-dftd3 1.7"], "r²SCAN+rVV10": {"core_hours": 2946.63, "card_hours": 0.91}, "rev-vdW-DF2": {"core_hours": 225.65}, "optB88-vdW": {"core_hours": 245.71}, "HSE06-D3(BJ)": {"core_hours": 0.25, "card_hours": 0.17}, "ωB97M-V": {"core_hours": 0.82, "card_hours": 0.28}, "searches, and other runs": {"core_hours": 1172.82, "card_hours": 0.28}}}